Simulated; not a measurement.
{"formula": "EuLu2F8", "space_group": "C2/m", "property": "effective masses", "method": {"name": "r²SCAN without spin–orbit coupling or phonons, as the bare bands' conductivity masses, averaged over each edge's carriers at 300 K", "program": "The DFT code and BoltzTraP2 26.3.1", "known_error": "We have no test on magnets or on bands as narrow as its holes', whose masses depend strongly on the functional, and whose real carriers often hop as small polarons."}, "notes": ["A carrier's mass is the harmonic mean over directions.", "The distance to the next band is the least at one k-point, among the states within 0.1 eV of the edge.", "A density-of-states mass is that of one band with both spins which would hold as many carriers.", "Spin–orbit coupling on its heavy atoms can change the masses markedly.", "r²SCAN puts lutetium's filled 4f level too high, so it may form the valence top here or mix into it, where a real crystal's doesn't.", "The moments are held in their order, which a real crystal may have lost at 300 K. Another order, even of nearly the same energy, can halve or double a heavy mass.", "Values are capped at 50 mₑ. A heavier mass is only rough, and the interpolation's noise can make it far too light.", "r²SCAN puts europium's filled 4f states too high, so the holes here may be theirs where a real crystal's aren't.", "Coordinates of k are in the reciprocal axes of the conventional cell.", "The remaining notes are on the crystal's structure and ground state.", "r²SCAN can make the volume of a compound of divalent Eu 5% too small.", "r²SCAN puts europium's filled 4f states too high, so the real gap may be much wider than r²SCAN's.", "r²SCAN can choose the wrong magnetic order, or give one to a crystal that really has none."], "caution": "Some of these results are doubtful; see the notes after them.", "structure": {"cell": {"a": 6.8, "b": 10.117, "c": 4.153, "beta": 101.19}, "sites": [["Eu", "2a", 0, 0, 0], ["Lu", "4h", 0, 0.3225, 0.5], ["F", "4g", 0, 0.2518, 0], ["F", "4i", 0.3841, 0, 0.2111], ["F", "8j", 0.1888, 0.1365, 0.5708]], "relaxed_in": "r²SCAN", "starting_structure": "a calculated one from the Alexandria database"}, "values": {"electron_mass_mₑ": 0.6, "electron_masses_by_direction_mₑ": {"normal to the ab plane": 0.56, "along a": 0.61, "along b": 0.62}, "electron_density_of_states_mass_mₑ": 0.37, "effective_density_of_conduction_states_at_300_K_per_cm3": 5.6e+18, "conduction_bottom_at": "Γ", "distance_to_the_next_conduction_band_of_its_spin_eV": 0.91, "distance_to_the_conduction_bottom_of_the_other_spin_eV": 0.17, "hole_mass_mₑ": "over 50", "hole_masses_by_direction_mₑ": {"along c": "over 50", "normal to the bc plane": "over 50", "along b": "over 50"}, "hole_density_of_states_mass_mₑ": "over 50", "valence_top_at": "zone-boundary point k = (0, 0, 0.5)", "distance_to_the_next_valence_band_of_its_spin_eV": 0.0, "distance_to_the_valence_top_of_the_other_spin_eV": "over 3"}, "ground_state": {"method": "r²SCAN", "program": "dft", "energy_above_hull_meV_per_atom": 6, "magnetic_order": "ferromagnetic", "kind_of_order_is_decided_in_this_method": false}, "notes_on_the_results": {"notes": ["Holes, whose edge lies at the zone-boundary point k = (0, 0, 0.5): 240 mₑ along c, 3400 normal to the bc plane and 6500 along b, with a harmonic mean of 650. Their density-of-states mass, that of one band with both spins which would hold as many carriers as all their valleys do, is 67 mₑ. At the edge's own wavevector, the next band of its spin lies 0.01 eV lower. Among the states within 0.1 eV of the edge, that vertical distance falls to zero. The other spin's edge lies about 5.74 eV lower.", "The gap of these bands, 1.58 eV, is well under HSE06's, 3.99, so their edges may be other states than the real ones, or have other shapes.", "The remaining notes are on the crystal's structure and ground state.", "The magnetic order is undecided, since the lowest states are too close to rank with confidence.", "The gap depends on the order: in r²SCAN and on the same k-points, another state, with opposed spins and no net moment, has a gap that is 0.08 eV wider."]}, "run_times": {"this_property": ["r²SCAN single point with band energies, 5 runs (11 atoms, 288 k-points, spin-polarised): from 11 s (bands at 109 k-points) to 35 s (bands at 320 k-points) on 16 vCPUs, summing to 1.8 min.", "BoltzTraP2, band interpolation and Boltzmann transport (11 atoms, 9 bands, 305 irreducible k-points): 12 s on 4 vCPUs (AMD EPYC).", "Together these used 29 vCPU-minutes."]}}